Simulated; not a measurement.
{"formula": "AcAgCl4", "space_group": "C2/m", "property": "orbital make-up of the electronic states", "method": {"name": "r²SCAN+rVV10, with Löwdin's projections of the states", "program": "our DFT code", "known_error": "In our tests on 61 crystals, our DFT code and VASP agreed within 0.05 eV on a centre and 1 point on a share nine times in ten, but another choice of orbitals often changes a share by 10 to 60% of itself, and typically moves a centre by 0.1 eV, or by 0.3 for an early metal's d and 0.7 for a metal's p."}, "notes": ["Our DFT code projects the states on free atoms' orbitals, made orthogonal by Löwdin's method, and our own script averages over energy, so counts and shares are approximate.", "A shell's centre is the mean energy of the middle 80% of its filled states, over all its element's atoms, and its marks are the means around their 10% and 90% points. Its count includes its share of the bonds, so a formally empty shell has one too.", "Energies are from the valence-band top, and states are counted down to −12 eV, or −17 for Ac 6d and Cl 3p. A shell may have gaps between its marks, so its centre is a mean and needn't be a level. Weight in a distant band can pull a mark far out, and the centre too.", "The shares of the highest filled and the lowest empty state are means over any states that are degenerate with them. Those within 0.3 eV can differ, since a flatter band nearby can outweigh that state.", "The d shell of Ac is wide enough to take in part of the neighbours' states, so its weight in the filled states can be too high.", "The f shell of Ac is empty in the free atom, so its count is mixed in from other states, and its weight in the filled states depends much on the projection.", "The values leave out spin–orbit coupling.", "The remaining notes are on the crystal's structure and ground state.", "r²SCAN+rVV10 puts Cu's and Ag's filled d levels too high, so such a compound's gap is typically 1 to 2 eV too narrow, and can close."], "caution": "Some of these results are doubtful; see the notes after them.", "structure": {"cell": {"a": 6.978, "b": 6.951, "c": 6.838, "beta": 99.74}, "sites": [["Ag", "2a", 0, 0, 0], ["Ac", "2d", 0, 0.5, 0.5], ["Cl", "8j", 0.2088, 0.2521, 0.2463]], "relaxed_in": "r²SCAN+rVV10", "starting_structure": "a calculated one from the Alexandria database"}, "values": {"filled_shells": {"Ag 4d": {"electrons_per_atom": 9.9, "centre_eV": -1.79, "lower_mark_eV": -3.5, "upper_mark_eV": -0.6}, "Ac 6d": {"electrons_per_atom": 1.5, "centre_eV": null, "lower_mark_eV": null, "upper_mark_eV": -2.1}, "Ac 5f": {"electrons_per_atom": 0.4, "centre_eV": -2.73, "lower_mark_eV": -3.9, "upper_mark_eV": -1.3}, "Cl 3p": {"electrons_per_atom": 5.4, "centre_eV": -2.81, "lower_mark_eV": -4.0, "upper_mark_eV": -1.3}}, "shares_within_0.3_eV_of_the_valence_band_top_percent": {"Ag 4d": 50, "Cl 3p": 47, "Ac 6d": 1, "Ac 5f": 1, "the rest": 2}, "shares_within_0.3_eV_of_the_conduction_band_bottom_percent": {"Ac 6d": 43, "Cl 3p": 3, "Ac 5f": 1, "the rest": 53}, "shares_of_the_highest_filled_state_percent": {"Cl 3p": 52, "Ag 4d": 46, "Ac 6d": 1, "the rest": 1}, "shares_of_the_lowest_empty_state_percent": {"Ac 6d": 29, "Cl 3p": 2, "Ag 4d": 1, "the rest": 69}}, "ground_state": {"method": "r²SCAN+rVV10", "program": "our DFT code", "energy_above_hull_meV_per_atom": 89, "magnetic_order": "none"}, "notes_on_the_results": {"notes": ["Part of Ac 6d lies far down, among the s bands, which pull its lower mark down to −15.1 eV, and can pull its centre too, which comes out at −5.75 eV, so neither is given as a value.", "The rest of the states lies in shells that aren't named, such as most elements' outer s, or in no orbital, as between the atoms. At the conduction-band bottom it is so large that the named shells are a poor description. Most metals' empty p shells aren't projected on, so their neighbours' counts and shares take in part of that weight."]}, "run_times": {"this_property": ["Our DFT code, r²SCAN+rVV10 single point with density of states (6 atoms, 100 k-points, 1,296-point k-mesh for the density of states): 11 s on 16 vCPUs (AMD EPYC)."]}}